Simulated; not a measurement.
{"formula": "Ni7GaP2", "space_group": "I4/mmm", "property": "electric field gradients and quadrupole couplings", "method": {"name": "r²SCAN", "program": "our DFT code", "known_error": "In our tests on 74 crystals, 83 quadrupole couplings of various elements lay typically 10% from the measured ones, and within 25% four times in five, though small ones can be far off."}, "notes": ["The gradients are for atoms at rest. Vzz is the tensor's principal value of largest size. A coupling is the size of eQVzz/h, for the isotope's tabulated quadrupole moment Q (Stone, IAEA, INDC(NDS)-0833, 2021). A site's number counts its element's sites in the structure's order."], "caution": "Some of these results are doubtful; see the notes after them.", "values": {"sites": {"Ni1": {"Vzz_1e21_V_per_m2": -1.65, "asymmetry": 0.0, "isotope": "61Ni", "quadrupole_coupling_size_MHz": 6.47, "highest_NQR_line_MHz": 3.24}, "Ni2": {"Vzz_1e21_V_per_m2": -0.23, "asymmetry": 0.0, "isotope": "61Ni", "quadrupole_coupling_size_MHz": 0.905, "highest_NQR_line_MHz": 0.452}, "Ni3": {"Vzz_1e21_V_per_m2": -0.35, "asymmetry": 0.84, "isotope": "61Ni", "quadrupole_coupling_size_MHz": 1.38, "highest_NQR_line_MHz": 0.769}, "Ga": {"Vzz_1e21_V_per_m2": -1.36, "asymmetry": 0.0, "Vzz_axis": "along c", "isotope": "69Ga", "quadrupole_coupling_size_MHz": 5.61, "highest_NQR_line_MHz": 2.8}, "P": {"Vzz_1e21_V_per_m2": 0.67, "asymmetry": 0.0}}}, "structure": {"cell": {"a": 3.606, "c": 17.544}, "sites": [["Ni", "2a", 0, 0, 0], ["Ni", "4d", 0, 0.5, 0.25], ["Ni", "8g", 0, 0.5, 0.1007], ["Ga", "2b", 0, 0, 0.5], ["P", "4e", 0, 0, 0.172]], "relaxed_in": "r²SCAN", "starting_structure": "a guess, made by putting other elements into another crystal's structure, and relaxing or resizing it with learned potentials"}, "ground_state": {"method": "r²SCAN", "program": "our DFT code", "energy_above_hull_meV_per_atom": 8, "magnetic_order": "none"}, "notes_on_the_results": {"notes": ["By Löwdin's projections, Ga's p orbital along the axis of Vzz holds 0.96 electrons, and the two across it 0.88 each on average. These counts move charge from anions to cations, so they compare only between sites with like neighbours, and to about 0.03 electron. In our tests an imbalance of under 0.2 electron followed the gradient poorly.", "The gradient at Ni1, Ni2 and Ni3 is less sure than the known error says. In our repeats of gradients over 0.3 × 10²¹ V/m² that passed our other checks, our DFT code's and VASP's sizes differed by over a quarter at 17 of 48 sites of Ni and 12 of 44 of Ir, against 4% of all others.", "At Ni1, Ni2, Ni3 and P, a coarser mesh of k-points may change the gradient by up to a quarter, or by 0.04 × 10²¹ V/m² where it is small.", "Where the asymmetry is near 1, Vzz's sign and axis say little."]}, "run_times": {"this_property": ["Our DFT code, r²SCAN single point with electric field gradients, 2 runs (10 atoms): 13 s (1,944 k-points) and 23 s (3,456 k-points) on 16 vCPUs (AMD EPYC).", "Our DFT code, r²SCAN single point (10 atoms, 800 k-points): 31 s on 4 vCPUs (AMD EPYC).", "Together these used 12 vCPU-minutes."]}}